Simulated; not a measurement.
{"formula": "C14H19NO2", "space_group": "P2_1", "property": "effective masses", "method": {"name": "r²SCAN+rVV10 without spin–orbit coupling or phonons, as the bare bands' conductivity masses, averaged over each edge's carriers at 300 K", "program": "The DFT code and BoltzTraP2 26.3.1"}, "notes": ["A carrier's mass is the harmonic mean over directions.", "The distance to the next band is the least at one k-point, among the states within 0.1 eV of the edge.", "A density-of-states mass gives the effective density of states at 300 K, and can lie under the conductivity mass where a band isn't parabolic.", "Values are capped at 50 mₑ. A heavier mass is only rough, and the interpolation's noise can make it far too light.", "Coordinates of k are in the reciprocal axes of the conventional cell.", "The remaining notes are on the crystal's structure and ground state.", "In a crystal of molecules, the gap in r²SCAN+rVV10 was typically 35 to 45% narrower than by G₀W₀ in our tests."], "caution": "Some of these results are doubtful; see the notes after them.", "values": {"electron_mass_mₑ": 11, "electron_masses_by_direction_mₑ": {"along b": 6.0, "along c": 12, "along a": "over 50"}, "electron_density_of_states_mass_mₑ": 11, "effective_density_of_conduction_states_at_300_K_per_cm3": 9e+20, "conduction_bottom_at": "Γ", "distance_to_the_next_conduction_band_eV": 0.0, "hole_mass_mₑ": 16, "hole_masses_by_direction_mₑ": {"at 3° from [10−1]": 10, "along b": 18, "at 14° from [101]": 25}, "hole_density_of_states_mass_mₑ": 12, "effective_density_of_valence_states_at_300_K_per_cm3": 1.1e+21, "valence_top_at": "zone-boundary point k = (0, 0, 0.5)", "distance_to_the_next_valence_band_eV": 0.0}, "structure": {"cell": {"a": 6.187, "b": 11.095, "c": 8.376, "beta": 89.7}, "sites": [["C", "2a", 0.0443, 0, 0.1249], ["C", "2a", 0.0461, 0.8476, 0.3561], ["C", "2a", 0.027, 0.3091, 0.3037], ["C", "2a", 0.0614, 0.9304, 0.6369], ["C", "2a", 0.0894, 0.4283, 0.7538], ["C", "2a", 0.1243, 0.5199, 0.3681], ["C", "2a", 0.1835, 0.9089, 0.4819], ["C", "2a", 0.1739, 0.2511, 0.4244], ["C", "2a", 0.226, 0.3288, 0.8379], ["C", "2a", 0.2327, 0.5146, 0.6658], ["C", "2a", 0.2461, 0.5504, 0.5125], ["C", "2a", 0.2825, 0.2412, 0.7024], ["C", "2a", 0.4224, 0.3694, 0.9318], ["C", "2a", 0.4637, 0.764, 0.9873], ["H", "2a", 0.0599, 0.5534, 0.9527], ["H", "2a", 0.1087, 0.7482, 0.7185], ["H", "2a", 0.1184, 0.3189, 0.1929], ["H", "2a", 0.1354, 0.9382, 0.0486], ["H", "2a", 0.1574, 0.0606, 0.1843], ["H", "2a", 0.1518, 0.7934, 0.2785], ["H", "2a", 0.1129, 0.2834, 0.9197], ["H", "2a", 0.1719, 0.9649, 0.7277], ["H", "2a", 0.2485, 0.993, 0.4333], ["H", "2a", 0.2793, 0.1471, 0.7407], ["H", "2a", 0.3222, 0.8516, 0.5102], ["H", "2a", 0.3478, 0.5598, 0.7436], ["H", "2a", 0.326, 0.7957, 0.9177], ["H", "2a", 0.3717, 0.6162, 0.4871], ["H", "2a", 0.3738, 0.4366, 0.021], ["H", "2a", 0.4026, 0.6988, 0.0743], ["H", "2a", 0.443, 0.2591, 0.6526], ["H", "2a", 0.4287, 0.2174, 0.0962], ["H", "2a", 0.4647, 0.9144, 0.1497], ["O", "2a", 0.1798, 0.5677, 0.242], ["O", "2a", 0.3367, 0.1943, 0.3835], ["N", "2a", 0.1204, 0.2655, 0.5795]], "relaxed_in": "r²SCAN+rVV10", "starting_structure": "a measured one from the Crystallography Open Database"}, "ground_state": {"method": "r²SCAN+rVV10", "program": "dft", "energy_above_hull_meV_per_atom": 138, "magnetic_order": "none"}, "notes_on_the_results": {"notes": ["Electrons, whose edge lies at Γ: 5.99 mₑ along b, 12.0 along c and 91 along a, with a harmonic mean of 11.5. Their density-of-states mass, with all bands and valleys, is 10.9 mₑ. At the edge's own wavevector, the next band lies 0.11 eV higher. Among the states within 0.1 eV of the edge, that vertical distance falls to zero.", "HSE06 puts the valence top at Γ, so the holes' masses may differ from these.", "The remaining notes are on the crystal's structure and ground state.", "Its volume ends 8% smaller than in the measured structure from which it began. The calculation leaves out thermal and zero-point expansion."], "on_the_method": {"known_error": "We have no test on crystals of molecules or on bands as narrow as its electrons' and holes', whose masses depend strongly on the functional, and whose real carriers often hop as small polarons."}}, "run_times": {"this_property": ["r²SCAN+rVV10 single point with band energies, 6 runs (72 atoms, 16 k-points): from 12 s (bands at 2 k-points) to 2.9 min (bands at 320 k-points) on 16 vCPUs, summing to 11 min.", "BoltzTraP2, band interpolation and Boltzmann transport (72 atoms, 8 bands, 446 irreducible k-points): 4 s on 4 vCPUs (AMD EPYC).", "Together these used 3.0 vCPU-hours."]}}